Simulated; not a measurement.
{"formula": "C16H12Br2N4Zn", "space_group": "P-1", "property": "orbital make-up of the electronic states", "method": {"name": "r²SCAN+rVV10, with Löwdin's projections of the states", "program": "our DFT code", "known_error": "In our tests on 61 crystals, our DFT code and VASP agreed within 0.05 eV on a centre and 1 point on a share nine times in ten, but another choice of orbitals often changes a share by 10 to 60% of itself, and typically moves a centre by 0.1 eV, or by 0.3 for an early metal's d and 0.7 for a metal's p."}, "notes": ["Our DFT code projects the states on free atoms' orbitals, made orthogonal by Löwdin's method, and our own script averages over energy, so counts and shares are approximate.", "A shell's centre is the mean energy of the middle 80% of its filled states, over all its element's atoms, and its marks are the means around their 10% and 90% points. Its count includes its share of the bonds, so a formally empty shell has one too.", "In our tests against measurement (in arXiv:1505.05245 and arXiv:2007.11150), r²SCAN put the d states of Zn and Cd 1.6 to 3.2 eV too high.", "Energies are from the valence-band top, and states are counted down to −12 eV, or −17 for Zn 3d. A shell may have gaps between its marks, so its centre is a mean and needn't be a level. Weight in a distant band can pull a mark far out, and the centre too.", "The shares of the highest filled and the lowest empty state are means over any states that are degenerate with them. Those within 0.3 eV can differ, since a flatter band nearby can outweigh that state.", "The rest of the states lies in shells that aren't named, such as most elements' outer s, or in no orbital, as between the atoms. Most metals' empty p shells aren't projected on, so their neighbours' counts and shares take in part of that weight.", "These states are calculated without spin–orbit coupling, which would split Br 4p.", "The remaining notes are on the crystal's structure and ground state.", "In a crystal of molecules, the gap in r²SCAN+rVV10 was typically 35 to 45% narrower than by G₀W₀ in our tests."], "caution": "Some of these results are doubtful; see the notes after them.", "values": {"filled_shells": {"Zn 3d": {"electrons_per_atom": 10.0, "centre_eV": -4.74, "lower_mark_eV": -5.5, "upper_mark_eV": -3.5}, "C 2p": {"electrons_per_atom": 2.8, "centre_eV": -4.78, "lower_mark_eV": -9.6, "upper_mark_eV": -1.0}, "N 2p": {"electrons_per_atom": 3.4, "centre_eV": -4.18, "lower_mark_eV": -10.1, "upper_mark_eV": -0.6}, "H 1s": {"electrons_per_atom": 0.7, "centre_eV": -5.67, "lower_mark_eV": -9.8, "upper_mark_eV": -2.8}, "Br 4p": {"electrons_per_atom": 5.7, "centre_eV": -0.51, "lower_mark_eV": -2.3, "upper_mark_eV": 0.0}}, "shares_within_0.3_eV_of_the_valence_band_top_percent": {"Br 4p": 72, "C 2p": 14, "N 2p": 8, "Zn 3d": 2, "the rest": 3}, "shares_within_0.3_eV_of_the_conduction_band_bottom_percent": {"C 2p": 82, "N 2p": 15, "the rest": 3}, "shares_of_the_highest_filled_state_percent": {"Br 4p": 68, "C 2p": 12, "N 2p": 11, "Zn 3d": 3, "the rest": 5}, "shares_of_the_lowest_empty_state_percent": {"C 2p": 85, "N 2p": 10, "the rest": 4}}, "structure": {"cell": {"a": 7.202, "b": 8.268, "c": 13.894, "alpha": 84.43, "beta": 76.31, "gamma": 88.35}, "sites": [["Zn", "2i", 0.0364, 0.1686, 0.2585], ["C", "2i", 0.1854, 0.6423, 0.154], ["C", "2i", 0.1915, 0.6234, 0.4848], ["C", "2i", 0.2193, 0.3569, 0.956], ["C", "2i", 0.2307, 0.2486, 0.6067], ["C", "2i", 0.3094, 0.3436, 0.666], ["C", "2i", 0.3102, 0.4982, 0.9114], ["C", "2i", 0.3226, 0.2114, 0.9653], ["C", "2i", 0.3398, 0.8015, 0.5985], ["C", "2i", 0.3396, 0.1999, 0.5187], ["C", "2i", 0.3826, 0.3652, 0.1686], ["C", "2i", 0.3858, 0.6508, 0.1158], ["C", "2i", 0.3875, 0.6609, 0.4515], ["C", "2i", 0.4664, 0.7559, 0.5111], ["C", "2i", 0.4824, 0.7939, 0.071], ["C", "2i", 0.4898, 0.5042, 0.124], ["C", "2i", 0.4978, 0.3895, 0.6369], ["N", "2i", 0.0801, 0.6705, 0.5661], ["N", "2i", 0.0933, 0.5086, 0.1936], ["N", "2i", 0.1584, 0.7606, 0.6231], ["N", "2i", 0.1957, 0.369, 0.2007], ["H", "2i", 0.0657, 0.355, 0.985], ["H", "2i", 0.0817, 0.2133, 0.6311], ["H", "2i", 0.0974, 0.7512, 0.1511], ["H", "2i", 0.1244, 0.5504, 0.4415], ["H", "2i", 0.2186, 0.3828, 0.7337], ["H", "2i", 0.2327, 0.6111, 0.9025], ["H", "2i", 0.2437, 0.1035, 1.0007], ["H", "2i", 0.2788, 0.129, 0.472], ["H", "2i", 0.3874, 0.8738, 0.6494], ["H", "2i", 0.402, 0.9061, 0.0671], ["H", "2i", 0.4509, 0.2477, 0.1785], ["H", "2i", 0.4394, 0.5366, 0.3189], ["Br", "2i", 0.1345, 0.9245, 0.8516], ["Br", "2i", 0.2588, 0.9767, 0.3031]], "relaxed_in": "r²SCAN+rVV10", "starting_structure": "a measured one from the Crystallography Open Database"}, "ground_state": {"method": "r²SCAN+rVV10", "program": "our DFT code", "energy_above_hull_meV_per_atom": 266, "magnetic_order": "none"}, "notes_on_the_results": {"notes": ["What a shell has below the lowest energy that is counted, as in the 2s bands of N, O and F, is left out, so its count can be short. That limit may run through a band here, so the marks and centres of N 2p may depend on it.", "The remaining notes are on the crystal's structure and ground state.", "Its volume ends 6% smaller than in the measured structure from which it began. The calculation leaves out thermal and zero-point expansion."]}, "run_times": {"this_property": ["Our DFT code, r²SCAN+rVV10 single point with density of states (70 atoms, 36 k-points, 280-point k-mesh for the density of states): 5.8 min on 16 vCPUs (Intel Xeon)."]}}